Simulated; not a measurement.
{"formula": "Sc5Ge3", "space_group": "P6_3/mcm", "property": "barrier to an atom's migration", "of": {"atom": "Sc", "mechanism": "vacancy", "path": "the easiest"}, "method": {"name": "r²SCAN in a supercell, on paths from nudged elastic bands in the learned potential PET-MAD", "program": "The DFT code, with UPET 0.3.1 and ASE 3.30 for the paths", "known_error": "For vacancies in eight pure metals in our tests, plain r²SCAN missed measured barriers by 0.12 eV on average."}, "notes": ["The barrier is the least energy, above the lowest form of one isolated vacancy, at which the hops that were found join into an endless path. The energy to make the vacancy, its binding to other defects, and zero-point motion are left out.", "The supercell has 48 atoms and repeats every 9.9 Å, with the crystal's lattice held. The vacancy is neutral, since the crystal is a metal.", "The potential's own figures, the neighbours at the saddle and the size corrections come from structures that the learned potential PET-MAD relaxed and DFT didn't. The potential was trained on r²SCAN.", "Each energy has its own size correction, for the strain between the defect and its periodic copies, which the potential finds in a cell of 192 atoms.", "An element's sites are numbered in the order in which the structure lists them.", "The search follows a limited number of forms and hops, and can miss a lower path.", "Fixed settings of the search for hops, unless a run says otherwise: BFGS relaxes the defect's forms to 0.015 eV/Å or for 150 steps, whichever comes first. Each hop is first relaxed halfway along, in up to 5 of the roomiest ways past the atoms in between. Only hops that may bear on a barrier, and a few more, get a band, by one of those ways. Another way gets one only if its middle lies below that band's top, so a lower way can be missed. A band starts with 5 to 9 images between its ends, and has springs of 1 eV/Å² and the improved tangent. FIRE moves it to 0.3 eV/Å or for 25 steps, and then, with its top image climbing and looser limits for the others, to 0.04 eV/Å or for 80 steps. A band that passes a resting place is split there. A top image that hasn't settled is then moved on its own, by BFGS. A hop is given up if its ends relax to other places, if over 0.12 eV/Å is left on its top image, or if an atom jumps over 2.2 Å between images. In a larger cell BFGS relaxes each form and saddle to 0.01 eV/Å or for 110 steps, with a saddle kept from moving along its band. Any band still running 120 minutes into the search is stopped, and so is any relaxation at 180 minutes.", "Fixed settings of DFT's correction of a hop: it takes up to 10 quasi-Newton steps, which start from the potential's force constants and move no atom over 0.2 Å. They end once the next is predicted to change the energy by under 0.02 eV, or 0.06 after the last that is allowed, and that change is added. A saddle whose first forces reach 0.15 eV/Å (rms) is also tested by a step off it, if any step is left."], "structure": {"cell": {"a": 7.936, "c": 5.902}, "sites": [["Sc", "4d", "1/3", "2/3", 0], ["Sc", "6g", 0.2412, 0, 0.25], ["Ge", "6g", 0.607, 0, 0.25]], "relaxed_in": "r²SCAN", "starting_structure": "a calculated one from the Materials Project"}, "values": {"barrier_eV": 1.33, "path_crosses_the_crystal": "along c", "hops_calculated_in_DFT": [{"between": "Sc1 and Sc1", "length_Å": 2.95, "direction": "along c", "saddle_above_the_lowest_form_eV": 1.33}], "neighbours_of_the_moving_atom": {"at_the_limiting_saddle": "3 Ge at 2.64 Å and 3 Sc at 3.11 Å", "nearest_other_atom_there": "Ge at 3.75 Å", "nearest_Ge_there_had_they_not_moved": "2.44 Å", "nearest_Ge_when_it_is_on_its_lattice_site": "6 at 2.85 Å"}, "size_correction_in_the_barrier_eV": -0.06, "by_the_learned_potential_alone": {"barrier_eV": 1.17, "energies_along_the_limiting_hop_without_size_correction_eV": [0.04, 0.26, 0.9, 1.23, 0.87, 0.2, 0.0], "limiting_hop_bows_by_Å": 0.0}}, "ground_state": {"method": "r²SCAN", "program": "dft", "energy_above_hull_meV_per_atom": 0, "magnetic_order": "none"}, "notes_on_the_results": {"notes": ["As the potential relaxes it, without DFT, the vacancy is lowest at Sc1. It is 0.42 eV higher at Sc2.", "For the saddle, DFT's energy is that of a structure which the potential relaxed and DFT didn't, since DFT's forces on it were already small. Only hops between Sc's own sites were tried, though in an alloy a path through another element's may be lower.", "On the potential's vacancy and saddle, r²SCAN found forces of 0.07 eV/Å (rms). Relaxing the vacancy in r²SCAN moved atoms by up to 0.03 Å. That took 1 step for the vacancy.", "Of 6 candidate hops, the potential has a finished band for 4. With no correction for the cell's size, it has the limiting hop's top at 1.23 eV. The lowest hops that this calculation left to the potential are one from Sc2 to Sc2, of 3.32 Å along ⟨1 −1 0⟩, with its top at 1.68 eV; one from Sc1 to Sc2, of 3.41 Å, at 1.80 eV; one from Sc2 to Sc2, of 3.52 Å along ⟨102⟩, at 1.90 eV. Those with no finished band include one from Sc1 to Sc1, of 4.58 Å along ⟨1 −1 0⟩, whose roughly relaxed middle lies at 4.13 eV.", "No barrier is given for all three directions, since the lowest path that was found between Sc's own sites needs a hop of 3.41 Å, while Ge's lie 2.72 Å from them, so that a cycle of jumps through those, which isn't tried, may be lower.", "In the supercell the potential has 1.23 eV for the saddle that limits its own easiest path, and on the same structures, with no atom moved, a second potential, PET-OMat, has 1.39 eV."]}, "run_times": {"this_property": ["The learned potential PET-MAD, relaxations and nudged elastic bands for a vacancy's hops, then single points of the smaller cell in PET-OMat (47 atoms, at least 4 paths, minima and saddles relaxed again with 191 atoms): 2.1 min on 16 vCPUs (AMD EPYC).", "The learned potential PET-MAD, finite-difference Hessian to precondition DFT's steps, 2 runs (47 atoms): 40 to 43 s each on 4 vCPUs (AMD EPYC).", "r²SCAN single point, 3 runs (47 atoms, 54 k-points): 36 to 42 s each on 16 vCPUs (AMD EPYC), summing to 2.0 min.", "Together these used 71 vCPU-minutes."]}}